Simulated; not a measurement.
{"formula": "Pb2(PO4)I", "space_group": "P2_1/c", "property": "band gap", "method": {"name": "HSE06, without phonons or spin–orbit coupling, but for the values that name the coupling", "program": "dft", "known_error": "In our tests on ten halides of Tl or Pb, HSE06 without spin–orbit coupling missed the measured gap by 0.3 eV on average, either way."}, "notes": ["HSE06's band edges were sought on its k-mesh, at points where the ground state's bands lie at or near their edges, and where its own levels pointed to a narrower gap. So a place that symmetry doesn't fix is usually taken from those bands, and is only rough.", "The change that spin–orbit coupling makes to the gap is from HSE06 made self-consistent with it.", "HSE06's band edges weren't searched for again with the coupling, so its gap with that may really be narrower.", "In our tests on five halides of Tl or Pb, HSE06's gap with the coupling was 0.4 to 1.0 eV narrower than the measured one.", "Coordinates of k are in the reciprocal axes of the conventional cell."], "caution": "The crystal's structure or ground state is in some doubt; see the notes after the results.", "values": {"band_gap_eV": 3.76, "gap_type": "indirect", "valence_top_at": "near k = (0.33, 0, −0.47)", "conduction_bottom_at": "Γ", "least_direct_gap_eV": 3.84, "least_direct_gap_at": "Γ", "band_gap_with_spin_orbit_eV": 3.21, "gap_type_with_spin_orbit": "indirect, but nearly direct", "least_direct_gap_with_spin_orbit_eV": 3.22}, "structure": {"cell": {"a": 9.169, "b": 8.771, "c": 8.648, "beta": 111.19}, "sites": [["Pb", "4e", 0.1522, 0.2029, 0.0441], ["Pb", "4e", 0.2694, 0.6752, 0.975], ["P", "4e", 0.0401, 0.5496, 0.2307], ["O", "4e", 0.0825, 0.5969, 0.4144], ["O", "4e", 0.0926, 0.1153, 0.7268], ["O", "4e", 0.1137, 0.6664, 0.1463], ["O", "4e", 0.1402, 0.0618, 0.3594], ["I", "4e", 0.4991, 0.0621, 0.7513]], "relaxed_in": "r²SCAN", "starting_structure": "a calculated one from the Materials Project"}, "ground_state": {"method": "r²SCAN", "program": "dft", "energy_above_hull_meV_per_atom": 0, "band_gap_eV": 3.28, "band_gap_with_spin_orbit_eV": 2.73, "magnetic_order": "none"}, "notes_on_the_results": {"notes": ["The remaining notes are on the crystal's structure and ground state.", "The ground state's band edges weren't searched for again with spin–orbit coupling, so its gap with that may be too wide."]}, "run_times": {"this_property": ["HSE06 single point with band energies (32 atoms, 12 k-points, bands at 7 k-points): 33 s on 32 vCPUs (AMD EPYC).", "HSE06 single point with band energies (32 atoms, 6 k-points, bands at 1 k-point): 24 s on 16 vCPUs (AMD EPYC).", "HSE06+SOC single point with band energies (32 atoms, 6 k-points, bands at 1 k-point): 74 s on 32 vCPUs (AMD EPYC).", "Together these used 63 vCPU-minutes."]}}